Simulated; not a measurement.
{"formula": "MgO", "crystal": "MgO", "space_group": "Fm-3m", "property": "how much a point defect lowers the lattice thermal conductivity", "of": {"defect": "Nb on Mg's site", "site": "4a (0, 0, 0)", "charge": 0, "unpaired_electrons": 3, "guest's_distance_from_that_site_in_r²SCAN_Å": 0.0, "masses_amu": {"Nb": 92.9, "Mg": 24.3}, "1e20_per_cm3_as_percent_of_the_atoms": 0.092}, "series": ["Defects on Mg's site in MgO, at a charge of 0, as scatterers of heat", "Nb on Mg's site in MgO, at each charge, as a scatterer of heat", "Nb on Mg's site in different crystals, at a charge of 0, as a scatterer of heat"], "method": {"programs": "VASP 6.6.1 for the forces, phono3py 4.13 for three-phonon scattering and the Boltzmann equation, FourPhonon 1.3 for four-phonon scattering, and our own scripts for the sum over the three lowest branches, isotope scattering (by Tamura's formula), relaxations, force constants and T-matrix", "steps": ["The defect's spin and starting structure were taken from a separate search of ours in VASP, among several structures. By that search's energies in r²SCAN, set against HSE06's band edges, this is its stable charge for Fermi levels from 4.66 to 6.54 eV above the valence-band top, in a gap of 6.54 eV.", "It was relaxed in r²SCAN in supercells of 64 and 216 sites, and from r²SCAN's structure in HSE06 and in PBEsol in 64, each at that method's own lattice constants, with its spin held. Since one k-point can distort a defect in the small supercell, r²SCAN relaxed it there with 4 symmetric ones, and the force that one alone then leaves was taken out of the other two methods' relaxations. Its distances and stretching constants are given for the large supercell in r²SCAN, and for the small one in the other two. ", "In each of those, force constants were calculated for the guest and its first neighbours, and for any far-moved or spin-bearing atoms and their neighbours, by moves of ±0.02 Å, with symmetry used for equivalent atoms. In r²SCAN's small supercell that was done for the nearest 19 atoms, out to about the second neighbours, and every method takes the outer ones' part from there. HSE06 and PBEsol take the change from the small supercell to the large one from r²SCAN. Further out, to about 8 Å, the change in the force constants comes from the defect's strain and the pure crystal's third-order constants.", "Each phonon's rate of scattering is the T-matrix's, which holds to all orders for one defect in an endless crystal (after Mingo and others, 2010). It's averaged over the defect's orientations, multiplied by the concentration, and added to the phonon's other rates. A rate that is given for a frequency is a weighted mean over the phonons within about 12% of it, each scaled to it as the fourth power (or within about 20% and as the square, for the pure crystal's). So near a sharp resonance it can be far from the rate at that very frequency. Mass and bonds interfere, so their separate parts don't add up to the whole. A resonance here is a frequency at which one scattering channel's phase shift rises through an odd multiple of π/2, where that channel scatters as strongly as it can. It may be sharp or very broad, and is counted only if the shift goes on by at least 0.1π before it falls back. The shifts are found with the crystal's spectrum smoothed over about 0.2% of its highest frequency, so a resonance that needs a sharper feature of that spectrum, such as a flat band's edge, isn't counted. In 200 tests on coarser grids of frequencies and wavevectors, 96% gave the same result within 3%. In the others the lowest resonance moved by up to 60%, or was found on only one grid.", "The pure crystal was relaxed in each method, at 0 K and with no thermal expansion. HSE06's was relaxed in r²SCAN with the hybrid's change in the forces and stress added, as found in a supercell of 64 atoms.", "Its harmonic force constants come from moving each atom by ±0.02 Å, in r²SCAN in a supercell of 216 atoms. HSE06's and PBEsol's are those, plus the method's own difference from r²SCAN in 64 atoms. Each supercell has one k-point, away from Γ, and a cutoff of 420 eV. The dipoles' long-range part has VASP's Born charges in PBEsol, and the electronic permittivity in r²SCAN from our DFT code. It's multiplied by 1.01 in HSE06 and 0.92 in PBEsol, as fitted to their distant force constants.", "Its third- and fourth-order constants were fitted to the forces in small, randomly shaken supercells, in r²SCAN and in PBEsol. HSE06 has no fit of its own. It takes r²SCAN's, with the third order multiplied by 0.98, the ratio of the two methods' cubic forces in one shaken supercell.", "The conductivity is the lattice's alone, with three-phonon, four-phonon and natural isotope scattering, and is a mean over directions unless one is named. Relaxation times were summed over a mesh of 29,791 wavevectors, except in the three lowest branches, which our own script summed over 6,000 distinct ones that crowd towards Γ. There the three- and four-phonon rates are interpolated, with the three-phonon ones near Γ calculated on meshes two and four times as fine. For longer waves than were calculated, both are taken to fall as the square of the frequency. What the full solution of the Boltzmann equation adds to the relaxation times' result was taken from a mesh of 9,261 wavevectors, and the tunnelling between branches was added."], "known_error": "This method missed our pass mark against measurements at 300 K. For 11 impurities that give few free carriers, r²SCAN's added thermal resistivity is typically off by a factor of 1.6, either way, where the mark was 1.5. The worst three are off by 2.5 to 3, and the conductivity itself typically by 22%. Of 21 pairs of their samples that differ clearly, 15 are in the right order. A twelfth impurity gave no result. No oxide is in that check. The change in the force constants is cut off beyond the nearest atoms, in every method alike. Against r²SCAN's own forces for a frozen sound wave, on ten dopants, that put the bonds' part of the scattering off by about 10% in the middle of the acoustic band, and by a typical factor of 1.5 (2.7 at worst) at the lowest frequencies tested, either way. Against published calculations of 12 defects, r²SCAN's added resistivity is within 40% for nine. For three shallow dopants it's about two to four times smaller than theirs, which we haven't explained."}, "results": {"r²SCAN": {"mean_conductivity_at_300_K_W_per_m_K": {"pure": 50.4, "1e17 per cm³": 50.3, "1e18 per cm³": 50.1, "1e19 per cm³": 47.9, "1e20 per cm³": 37.0, "1e21 per cm³": 17.2}, "defects_per_cm3_that_lower_it_by": {"a tenth": 2.4e+19, "half": 3.9e+20}, "with_1e20_defects_per_cm3": {"fall_at_300_K_percent": 27, "added_thermal_resistivity_at_300_K_m_K_per_kW": 7.2, "conductivity_at_300_K_with_part_of_the_scattering_W_per_m_K": {"the change of mass alone": 41.4, "the change of the bonds alone": 43.0}, "other_conductivities_W_per_m_K": {"at 200 K": {"pure": 81.8, "with_defects": 52.4}, "at 400 K": {"pure": 36.0, "with_defects": 28.6}, "at 600 K": {"pure": 22.3, "with_defects": 19.1}, "with boundaries that limit free paths to 20 nm, at 300 K": {"pure": 19.7, "with_defects": 16.5}, "with boundaries that limit free paths to 100 nm, at 300 K": {"pure": 32.9, "with_defects": 24.8}, "with boundaries that limit free paths to 1000 nm, at 300 K": {"pure": 44.2, "with_defects": 31.9}}, "below_which_half_of_the_heat_is_carried_by_relaxation_times_at_300_K": {"frequency_THz": {"pure": 6.9}, "free_path_nm": {"pure": 33}}, "mean_scattering_rates_of_phonons_at_300_K_per_ns": {"2 THz": {"by_the_defects": 1.0, "by_their_mass_alone": 1.0, "by_their_bonds_alone": 0.3, "in_the_pure_crystal": 55}, "3 THz": {"by_the_defects": 5.6, "by_their_mass_alone": 9.5, "by_their_bonds_alone": 1.4, "in_the_pure_crystal": 140}, "4 THz": {"by_the_defects": 23, "by_their_mass_alone": 100, "by_their_bonds_alone": 4.2, "in_the_pure_crystal": 300}, "6 THz": {"by_the_defects": 180, "by_their_mass_alone": 100, "by_their_bonds_alone": 17, "in_the_pure_crystal": 330}, "8 THz": {"by_the_defects": 72, "by_their_mass_alone": 31, "by_their_bonds_alone": 42, "in_the_pure_crystal": 370}, "12 THz": {"by_the_defects": 130, "by_their_mass_alone": 20, "by_their_bonds_alone": 130, "in_the_pure_crystal": 540}}}, "lowest_resonance": {"frequency_THz": 6.2}, "the_guest's_neighbours": [{"to": "6 O", "distance_Å": 2.21, "stretching_constant_eV_per_Å2": 7.5}], "Mg's_neighbours_in_the_pure_crystal": [{"to": "6 O", "distance_Å": 2.1, "stretching_constant_eV_per_Å2": 1.4}], "principal_stiffnesses_against_moving_that_atom_alone_eV_per_Å2": {"Nb": [23.3, 23.3, 23.3], "Mg in the pure crystal": [12.3, 12.3, 12.3]}}, "HSE06": {"mean_conductivity_at_300_K_W_per_m_K": {"pure": 51.2, "1e17 per cm³": 51.2, "1e18 per cm³": 51.0, "1e19 per cm³": 48.9, "1e20 per cm³": 38.0, "1e21 per cm³": 17.9}, "defects_per_cm3_that_lower_it_by": {"a tenth": 2.5e+19, "half": 4.1e+20}, "with_1e20_defects_per_cm3": {"fall_at_300_K_percent": 26, "added_thermal_resistivity_at_300_K_m_K_per_kW": 6.8, "conductivity_at_300_K_with_part_of_the_scattering_W_per_m_K": {"the change of mass alone": 42.0, "the change of the bonds alone": 44.6}, "other_conductivities_W_per_m_K": {"at 200 K": {"pure": 83.3, "with_defects": 54.0}, "at 400 K": {"pure": 36.7, "with_defects": 29.3}, "at 600 K": {"pure": 22.6, "with_defects": 19.5}, "with boundaries that limit free paths to 20 nm, at 300 K": {"pure": 19.8, "with_defects": 16.7}, "with boundaries that limit free paths to 100 nm, at 300 K": {"pure": 33.2, "with_defects": 25.2}, "with boundaries that limit free paths to 1000 nm, at 300 K": {"pure": 44.8, "with_defects": 32.7}}, "below_which_half_of_the_heat_is_carried_by_relaxation_times_at_300_K": {"frequency_THz": {"pure": 6.8}, "free_path_nm": {"pure": 34}}, "mean_scattering_rates_of_phonons_at_300_K_per_ns": {"2 THz": {"by_the_defects": 1.0, "by_their_mass_alone": 1.0, "by_their_bonds_alone": 0.26, "in_the_pure_crystal": 53}, "3 THz": {"by_the_defects": 5.6, "by_their_mass_alone": 9.8, "by_their_bonds_alone": 1.2, "in_the_pure_crystal": 130}, "4 THz": {"by_the_defects": 23, "by_their_mass_alone": 100, "by_their_bonds_alone": 3.6, "in_the_pure_crystal": 290}, "6 THz": {"by_the_defects": 180, "by_their_mass_alone": 100, "by_their_bonds_alone": 15, "in_the_pure_crystal": 330}, "8 THz": {"by_the_defects": 69, "by_their_mass_alone": 31, "by_their_bonds_alone": 38, "in_the_pure_crystal": 370}, "12 THz": {"by_the_defects": 130, "by_their_mass_alone": 20, "by_their_bonds_alone": 130, "in_the_pure_crystal": 540}}}, "lowest_resonance": {"frequency_THz": 6.3}, "the_guest's_neighbours": [{"to": "6 O", "distance_Å": 2.2, "stretching_constant_eV_per_Å2": 7.7}], "Mg's_neighbours_in_the_pure_crystal": [{"to": "6 O", "distance_Å": 2.1, "stretching_constant_eV_per_Å2": 1.3}], "principal_stiffnesses_against_moving_that_atom_alone_eV_per_Å2": {"Nb": [23.6, 23.6, 23.6], "Mg in the pure crystal": [12.3, 12.3, 12.3]}}, "PBEsol": {"mean_conductivity_at_300_K_W_per_m_K": {"pure": 50.5, "1e17 per cm³": 50.5, "1e18 per cm³": 50.3, "1e19 per cm³": 48.1, "1e20 per cm³": 36.9, "1e21 per cm³": 16.8}, "defects_per_cm3_that_lower_it_by": {"a tenth": 2.4e+19, "half": 3.7e+20}, "with_1e20_defects_per_cm3": {"fall_at_300_K_percent": 27, "added_thermal_resistivity_at_300_K_m_K_per_kW": 7.3, "conductivity_at_300_K_with_part_of_the_scattering_W_per_m_K": {"the change of mass alone": 41.4, "the change of the bonds alone": 42.9}, "other_conductivities_W_per_m_K": {"at 200 K": {"pure": 81.1, "with_defects": 51.6}, "at 400 K": {"pure": 36.2, "with_defects": 28.6}, "at 600 K": {"pure": 22.3, "with_defects": 19.1}, "with boundaries that limit free paths to 20 nm, at 300 K": {"pure": 20.0, "with_defects": 16.7}, "with boundaries that limit free paths to 100 nm, at 300 K": {"pure": 33.5, "with_defects": 25.1}, "with boundaries that limit free paths to 1000 nm, at 300 K": {"pure": 44.8, "with_defects": 32.2}}, "below_which_half_of_the_heat_is_carried_by_relaxation_times_at_300_K": {"frequency_THz": {"pure": 6.9}, "free_path_nm": {"pure": 30}}, "mean_scattering_rates_of_phonons_at_300_K_per_ns": {"2 THz": {"by_the_defects": 1.1, "by_their_mass_alone": 1.1, "by_their_bonds_alone": 0.29, "in_the_pure_crystal": 55}, "3 THz": {"by_the_defects": 6.4, "by_their_mass_alone": 11, "by_their_bonds_alone": 1.4, "in_the_pure_crystal": 150}, "4 THz": {"by_the_defects": 27, "by_their_mass_alone": 120, "by_their_bonds_alone": 4.2, "in_the_pure_crystal": 290}, "6 THz": {"by_the_defects": 170, "by_their_mass_alone": 92, "by_their_bonds_alone": 18, "in_the_pure_crystal": 310}, "8 THz": {"by_the_defects": 67, "by_their_mass_alone": 28, "by_their_bonds_alone": 44, "in_the_pure_crystal": 350}, "12 THz": {"by_the_defects": 120, "by_their_mass_alone": 19, "by_their_bonds_alone": 120, "in_the_pure_crystal": 550}}}, "lowest_resonance": {"frequency_THz": 6.1}, "the_guest's_neighbours": [{"to": "6 O", "distance_Å": 2.2, "stretching_constant_eV_per_Å2": 7.2}], "Mg's_neighbours_in_the_pure_crystal": [{"to": "6 O", "distance_Å": 2.1, "stretching_constant_eV_per_Å2": 1.3}], "principal_stiffnesses_against_moving_that_atom_alone_eV_per_Å2": {"Nb": [22.3, 22.3, 22.3], "Mg in the pure crystal": [11.8, 11.8, 11.8]}}}, "agreement": "At 300 K, 1e20 of these defects per cm³ lower the mean conductivity by 27% in r²SCAN, 26% in HSE06 and 27% in PBEsol. So the methods agree closely on the added resistivity, whose largest value is 1.08 times the smallest. Beside that of the Mg that it replaces, the guest's mean stiffness is 89% higher in r²SCAN, 93% higher in HSE06 and 90% higher in PBEsol. In every method the changes of mass and of the bonds scatter about equally. The lowest resonance is at 6.2 THz in r²SCAN, 6.3 THz in HSE06 and 6.1 THz in PBEsol.", "structure": {"host": {"cell_in_Å": {"r²SCAN": {"a": 4.193}, "HSE06": {"a": 4.197}, "PBEsol": {"a": 4.208}}, "sites_in_r²SCAN": [["Mg", "4a", 0.0, 0.0, 0.0], ["O", "4b", 0.5, 0.5, 0.5]], "starting_structure": "a measured one from the Crystallography Open Database"}, "the_guest's_place_in_r²SCAN_as_fractions_of_the_cell": [0.0, 0.0, 0.0], "nearby_atoms_in_r²SCAN_in_Å_from_the_guest_with_x_along_a_and_y_in_the_plane_of_a_and_b": [["Nb", 0.0, 0.0, 0.0], ["O", 0.0, 0.0, 2.21], ["O", 0.0, 2.21, 0.0], ["O", -2.21, 0.0, 0.0], ["O", 2.21, 0.0, 0.0], ["O", 0.0, -2.21, 0.0], ["O", 0.0, 0.0, -2.21], ["Mg", 2.11, 2.11, 0.0], ["Mg", -2.11, -2.11, 0.0], ["Mg", -2.11, 0.0, -2.11], ["Mg", 0.0, 2.11, -2.11], ["Mg", 2.11, 0.0, 2.11], ["Mg", 0.0, -2.11, 2.11], ["Mg", 2.11, -2.11, 0.0], ["Mg", 0.0, -2.11, -2.11], ["Mg", 2.11, 0.0, -2.11], ["Mg", -2.11, 2.11, 0.0], ["Mg", -2.11, 0.0, 2.11], ["Mg", 0.0, 2.11, 2.11]]}, "notes": {"on all the methods": ["These values are for this defect alone, spread at random, with no clusters or precipitates. The higher concentrations may be far more than the crystal can dissolve.", "Scattering by the defect's spin, or by its hopping between equivalent distortions, is left out.", "Spin–orbit coupling is left out.", "In r²SCAN, the added resistivity at 1e20 per cm³ changes by 0.79% without the finest mesh of wavevectors, by relaxation times, and by 2.2% if the second neighbours' own force constants come from the strain alone.", "The pure crystal's own force constants and scattering rates were calculated once beforehand, in 138 core-hours, which the runs below leave out."]}, "run_times": ["r²SCAN relaxation in VASP, 2 runs (64 to 216 atoms): 400 to 2,109 s each on 32 vCPUs (AMD EPYC, Intel Xeon).", "r²SCAN relaxation in VASP (64 atoms): 102 s on 16 vCPUs (AMD EPYC).", "r²SCAN force constants in VASP (64 atoms): 832 s on 16 vCPUs (AMD EPYC).", "the change in the force constants, and the supercell's stability, 4 runs: 1 to 2 s each on 4 vCPUs (AMD EPYC).", "r²SCAN force constants in VASP, 2 runs (216 atoms): 2,314 to 3,014 s each on 32 vCPUs (Intel Xeon).", "the T-matrix, and the Boltzmann equation in phono3py, 3 runs: 274 to 517 s each on 16 vCPUs (AMD EPYC).", "the scattering's phase shifts, for any resonances, 3 runs: 54 to 92 s each on 16 vCPUs (AMD EPYC, Intel Xeon).", "HSE06 relaxation in VASP (64 atoms): 424 s on 16 vCPUs (AMD EPYC).", "HSE06 single point, with the orbitals' phases, in VASP (64 atoms): 161 s on 16 vCPUs (Intel Xeon).", "HSE06 force constants in VASP (64 atoms): 1,600 s on 16 vCPUs (Intel Xeon).", "PBEsol relaxation in VASP (64 atoms): 87 s on 16 vCPUs (AMD EPYC).", "PBEsol force constants in VASP (64 atoms): 219 s on 16 vCPUs (Intel Xeon)."]}